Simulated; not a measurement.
{"formula": "BaVSeS2", "space_group": "Amm2", "property": "band gap", "method": {"name": "HSE06, without phonons or spin–orbit coupling", "program": "dft", "known_error": "In our tests HSE06 left no gap in two magnets that are measured to have one of about 1 eV or more."}, "notes": ["The calculation keeps the crystal's symmetry, so it could miss a gap that needs orbitals or charges to order, or atoms to pair.", "The remaining notes are on the crystal's structure and ground state.", "Without a U, r²SCAN can turn an insulating sulfide or selenide with moments into a metal, as r²SCAN did GaV₄S₈ in our tests, though most such metals had no gap in HSE06 either.", "r²SCAN can give a metal moments that are too large, or that the real one lacks, and can choose the wrong order."], "structure": {"cell": {"a": 5.875, "b": 6.757, "c": 11.827}, "sites": [["Ba", "2a", 0, 0, 0], ["Ba", "2b", 0.5, 0, 0.3307], ["V", "4c", 0.2562, 0, 0.6569], ["Se", "4d", 0, 0.2453, 0.2523], ["S", "2a", 0, 0, 0.5066], ["S", "2b", 0.5, 0, 0.8187], ["S", "4e", 0.5, 0.2432, 0.5788]], "relaxed_in": "r²SCAN", "starting_structure": "a calculated one from the Materials Project"}, "values": {"band_gap_eV": 0.0}, "ground_state": {"method": "r²SCAN", "program": "dft", "energy_above_hull_meV_per_atom": 54, "band_gap_eV": 0.0, "magnetic_order": "ferromagnetic"}, "notes_on_the_results": {"notes": ["It isn't counted as a half-metal in HSE06: the minority spin has a gap of 0.89 eV, but the Fermi level lies at or beyond its lower edge."]}, "run_times": {"this_property": ["HSE06 single point with band energies, 2 runs (10 atoms, 64 k-points, bands at 8 k-points, spin-polarised): 6.6 to 12 min each on 16 vCPUs (AMD EPYC).", "PBEsol+U single point, 6 runs (10 atoms, 3×3×3 k-mesh, spin-polarised): 9 to 15 s each on 4 vCPUs (AMD EPYC), summing to 71 s.", "PBEsol+U search for the lowest filling of the orbitals (10 atoms, 3×3×3 k-mesh, spin-polarised, light settings): 65 s on 4 vCPUs (AMD EPYC).", "Together these used 5.2 vCPU-hours."]}}